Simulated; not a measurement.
{"formula": "La3Pd2Pt2Ge4", "space_group": "Immm", "property": "electric field gradients and quadrupole couplings", "method": {"name": "r²SCAN", "program": "our DFT code", "known_error": "These runs use's own PAW data, which differ from the ground state's."}, "notes": ["The gradients are for atoms at rest. Vzz is the tensor's principal value of largest size. A coupling is the size of eQVzz/h, for the isotope's tabulated quadrupole moment Q (Stone, IAEA, INDC(NDS)-0833, 2021). A site's number counts its element's sites in the structure's order.", "Spin–orbit coupling is left out, which can move the gradients at and beside Pt. In our tests it moved some heavy elements' by next to nothing, and Bi's in Bi₂Se₃ by over half.", "We haven't compared a gradient at Pt with measurement, so the known error doesn't cover it."], "structure": {"cell": {"a": 4.311, "b": 4.377, "c": 24.941}, "sites": [["La", "2a", 0, 0, 0], ["La", "4j", 0.5, 0, 0.3527], ["Pd", "4i", 0, 0, 0.2488], ["Pt", "4j", 0.5, 0, 0.0975], ["Ge", "4i", 0, 0, 0.4494], ["Ge", "4j", 0.5, 0, 0.1972]], "relaxed_in": "r²SCAN", "starting_structure": "a guess, made by putting other elements into another crystal's structure, and relaxing or resizing it with learned potentials"}, "values": {"sites": {"La1": {"Vzz_1e21_V_per_m2": 3.63, "asymmetry": 0.42, "isotope": "139La", "quadrupole_coupling_size_MHz": 18.1, "highest_NQR_line_MHz": 3.8}, "La2": {"Vzz_1e21_V_per_m2": -3.95, "asymmetry": 0.13, "isotope": "139La", "quadrupole_coupling_size_MHz": 19.7, "highest_NQR_line_MHz": 4.21}, "Pd": {"Vzz_1e21_V_per_m2": 2.44, "asymmetry": 0.09, "isotope": "105Pd", "quadrupole_coupling_size_MHz": 38.9, "highest_NQR_line_MHz": 11.6}, "Pt": {"Vzz_1e21_V_per_m2": 35.2, "asymmetry": 0.46, "Vzz_axis": "along a"}, "Ge1": {"Vzz_1e21_V_per_m2": 7.21, "asymmetry": 0.19, "isotope": "73Ge", "quadrupole_coupling_size_MHz": 34.2, "highest_NQR_line_MHz": 5.68}, "Ge2": {"Vzz_1e21_V_per_m2": 1.81, "asymmetry": 0.16, "isotope": "73Ge", "quadrupole_coupling_size_MHz": 8.58, "highest_NQR_line_MHz": 1.43}}}, "ground_state": {"method": "r²SCAN", "program": "our DFT code", "energy_above_hull_meV_per_atom": 0, "magnetic_order": "none"}, "notes_on_the_results": {"notes": ["By Löwdin's projections in our DFT code, Pt's d orbitals hold 8.99 electrons, and dxy + dx²−y² − (dxz + dyz)/2 − dz² is −0.12, with z along the axis of Vzz. These counts move charge from anions to cations, so they compare only between sites with like neighbours, and to about 0.03 electron. A positive imbalance makes Vzz more positive, but uneven p orbitals, which aren't counted, often outweigh it.", "The gradient at Pd and Pt is what is left of large parts that cancel. In our repeats of gradients over 0.3 × 10²¹ V/m² that passed our other checks, our DFT code's and VASP's sizes differed by over a quarter at 3 of 36 sites of Pd.", "At La1, La2, Pd, Ge1 and Ge2, a coarser mesh of k-points may change the gradient by up to a quarter, or by 0.04 × 10²¹ V/m² where it is small."]}, "run_times": {"this_property": ["Our DFT code, r²SCAN single point with electric field gradients (11 atoms, 880 k-points): 2.4 min on 4 vCPUs (Intel Xeon).", "Our DFT code, r²SCAN single point with electric field gradients on a coarser k-mesh as a check (11 atoms, 400 k-points): 34 s on 4 vCPUs (Intel Xeon).", "Our DFT code, r²SCAN single point (11 atoms, 400 k-points): 42 s on 4 vCPUs (AMD EPYC).", "Together these used 15 vCPU-minutes."]}}